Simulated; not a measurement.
{"formula": "W2Fe3Co", "space_group": "P6_3/mmc", "property": "orbital make-up of the electronic states", "method": {"name": "r²SCAN, with Löwdin's projections of the states", "program": "our DFT code", "known_error": "In our tests on 61 crystals, our DFT code and VASP agreed within 0.05 eV on a centre and 1 point on a share nine times in ten, but another choice of orbitals often changes a share by 10 to 60% of itself, and typically moves a centre by 0.1 eV, or by 0.3 for an early metal's d and 0.7 for a metal's p."}, "notes": ["Our DFT code projects the states on free atoms' orbitals, made orthogonal by Löwdin's method, and our own script averages over energy, so counts and shares are approximate.", "A shell's centre is the mean energy of the middle 80% of its filled states, over all its element's atoms, and its marks are the means around their 10% and 90% points. Its count includes its share of the bonds, so a formally empty shell has one too.", "Energies are from the Fermi level, and states are counted down to −12 eV, or −17 for W 5d. A shell may have gaps between its marks, so its centre is a mean and needn't be a level. Weight in a distant band can pull a mark far out, and the centre too.", "Densities of states are of both spins, and are converged to about 5%, except beside narrow peaks and in dips. Those at the Fermi level are averaged over about 0.1 eV, so beside a steep edge they take in its tail.", "The rest of the states lies in shells that aren't named, such as most elements' outer s, or in no orbital, as between the atoms. Most metals' empty p shells aren't projected on, so their neighbours' counts and shares take in part of that weight.", "These states are calculated without spin–orbit coupling, which would split W 5d.", "The remaining notes are on the crystal's structure and ground state.", "r²SCAN puts the magnetic metals Cr, Fe and Co too low in energy beside many of their compounds, so one that has been made can seem unstable, most of all where that element is among its competing phases.", "r²SCAN can give a metal moments that are too large, or that the real one lacks, and can choose the wrong order."], "values": {"filled_shells": {"W 5d": {"electrons_per_atom": 5.1, "centre_eV": -2.67, "lower_mark_eV": -5.2, "upper_mark_eV": -0.5}, "Fe 3d": {"electrons_per_atom": 6.7, "centre_eV": -2.9, "lower_mark_eV": -5.0, "upper_mark_eV": -0.9}, "Co 3d": {"electrons_per_atom": 7.7, "centre_eV": -2.9, "lower_mark_eV": -4.9, "upper_mark_eV": -1.0}}, "states_at_the_fermi_level_per_eV_per_atom": 0.76, "mean_states_per_eV_per_atom_in_ranges_from_the_fermi_level": {"−1.5 to 0 eV": 0.92, "−0.3 to 0 eV": 0.84, "0 to 0.3 eV": 0.91, "0 to 1.5 eV": 0.81}, "shares_at_the_fermi_level_percent": {"Fe 3d": 41, "W 5d": 36, "Co 3d": 16, "the rest": 7}, "states_at_the_fermi_level_per_eV_per_atom_of_its_element": {"W 5d": 0.82, "Fe 3d": 0.63, "Co 3d": 0.74}}, "structure": {"cell": {"a": 4.768, "c": 7.741}, "sites": [["W", "4f", "1/3", "2/3", 0.0585], ["Fe", "6h", 0.8305, 0.661, 0.25], ["Co", "2a", 0, 0, 0]], "relaxed_in": "r²SCAN", "starting_structure": "a calculated one from the Alexandria database"}, "ground_state": {"method": "r²SCAN", "program": "our DFT code", "energy_above_hull_meV_per_atom": 197, "magnetic_order": "ferromagnetic"}, "notes_on_the_results": {"notes": ["Within 1.5 eV of the Fermi level the density of states, per eV and atom and averaged over about 0.1 eV, is highest (1.39) at the lower end of that range. Within 1.5 eV of the Fermi level it is lowest (0.46) at +1.00 eV."]}, "run_times": {"this_property": ["Our DFT code, r²SCAN single point with density of states (12 atoms, 405 k-points, 2,304-point k-mesh for the density of states, spin-polarised): 71 s on 16 vCPUs (Intel Xeon)."]}}